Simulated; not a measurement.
{"formula": "VS2", "space_group": "P6_3/mmc", "property": "magnetocrystalline anisotropy and orbital moments", "method": {"name": "r²SCAN with spin–orbit coupling, in the projected form, by second variation, summed by tetrahedra", "program": "dft", "known_error": "On 20 ferromagnetic metals in our tests, given their measured structures and orders, it had the measured easy direction for 16 and the anisotropy constant within a factor of two for 10, but another order can reverse its sign. r²SCAN has no unique form for spins that can tilt. On 60 random magnets with small cells, in the DFT code but with smearing, older PAW data and coarser k-meshes, the spin–orbit part in its multicollinear form, which we trust less, differed from the projected form's by a median of 21%, and had the other sign for 6. In the projected form, second variation came within 10% of self-consistent runs for 56 of the 58 of those that had both."}, "notes": ["The anisotropy is for 0 K, and includes the dipolar energy. We haven't tested the orbital moments against measurements.", "An element's sites are numbered as they come in the structure.", "The remaining notes are on the crystal's structure and ground state.", "Without a U, r²SCAN+rVV10 can turn an insulating sulfide or selenide with moments into a metal, as r²SCAN did GaV₄S₈ in our tests, though most such metals had no gap in HSE06 either.", "r²SCAN+rVV10 can give a metal moments that are too large, or that the real one lacks, and can choose the wrong order."], "caution": "The crystal's structure or ground state is in some doubt; see the notes after the results.", "structure": {"cell": {"a": 3.203, "c": 23.602}, "sites": [["V", "2a", 0, 0, 0], ["V", "2b", 0, 0, 0.25], ["S", "4f", "1/3", "2/3", 0.0612], ["S", "4f", "1/3", "2/3", 0.6877]], "relaxed_in": "r²SCAN+rVV10", "starting_structure": "a guess, made by putting other elements into a known structure and scaling its cell"}, "values": {"anisotropy_constant_MJ_per_m3": -0.26, "anisotropy_energy_meV_per_magnetic_atom": -0.086, "easy_plane_at_right_angles_to": "c", "direction_is_clear_of_the_k_point_error": true, "field_that_turns_it_out_of_the_plane_T": 3.2, "spin_magnetisation_T": 0.21, "orbital_moments_μB": {"spins along c": {"V1": -0.013, "V2": -0.006}, "spins along a": {"V1": -0.013, "V2": -0.004}}}, "ground_state": {"method": "r²SCAN+rVV10", "program": "dft", "energy_above_hull_meV_per_atom": 22, "magnetic_order": "ferromagnetic", "kind_of_order_is_decided_in_this_method": false}, "notes_on_the_results": {"notes": ["Spin–orbit coupling is added to the collinear state by second variation. In r²SCAN the spin moments within atomic spheres are V1 0.91, V2 0.89, S1 −0.08, S2 −0.06 μB.", "The spins lie in the plane at right angles to c. Along c they cost 0.086 meV per magnetic atom more, so K = −0.263 MJ/m³, to within about 0.008 from the k-points and how they are summed.", "In meV per magnetic atom, the energy along a less that along c is made of −0.078 from spin–orbit coupling in second variation with smearing, +0.000 from removing the smearing and −0.008 from the dipolar fields between the atoms (without a sample's shape). Half the change in each element's spin–orbit energy is V −0.044, S −0.033. That splits what two elements cause together equally between them, and would add up to the first part if second order were exact.", "Orbital moments are means over a site's atoms, projected on orthogonalised (Löwdin) atomic orbitals, in second variation, and positive where parallel to the atom's spin.", "As a magnet it has no easy axis, and so no magnetic hardness.", "The dipolar part is summed over the spin density of the run without spin–orbit coupling. It leaves out each atom's field on itself, taking an atom to be all the points that lie nearest to it.", "In its projected form, r²SCAN sees the spin density only along the direction that is being tested, so a tilt of the spins away from that direction has no exchange field.", "The finest k-mesh has 2,304 points. The directions' energies are summed on it by tetrahedra, which have no smearing but converge more slowly with the k-mesh. The density, the spin and orbital moments and the elements' shares have a Gaussian smearing of 0.1 eV. The PAW data and the cutoff, of 429 eV, are the defaults of the DFT code.", "The remaining notes are on the crystal's structure and ground state.", "Another structure of this formula, one from the Materials Project in space group P6_3/mmc too but with its atoms arranged differently, lies 8 meV per atom below the crystal.", "The magnetic order is undecided, since the lowest states are too close to rank with confidence."]}, "run_times": {"this_property": ["r²SCAN single point (12 atoms, 288 k-points, spin-polarised): 14 s on 4 vCPUs (Intel Xeon).", "NumPy and SciPy, dipolar sum over the spin density: 5 s on 4 vCPUs (Intel Xeon).", "r²SCAN single point with force-theorem magnetic anisotropy, continued from the converged state, 2 runs (12 atoms, 288 k-points, spin-polarised): 40 s and 93 s (2,304-point k-mesh for the non-self-consistent bands) on 4 vCPUs (Intel Xeon).", "Together these used 10 vCPU-minutes."]}}